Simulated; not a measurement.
{"subject": "Diffusion of one Ge adatom on bare tetragonal W₂N(001), of the β-Mo₂N type", "series": ["Adatoms on bare tetragonal W₂N(001), of the β-Mo₂N type, in which the adatom changes", "Ge adatoms on bare faces of compounds and semiconductors, in which the substrate changes"], "substrate": "The cell has W₆₄N₃₂ and one adatom, in 12.10 × 12.10 Å at 90°, and is 21.8 Å high. The slab was cut from the bulk crystal, with 4 atomic layers. The lowest 2 are held at the bulk's places. The best arrangements from annealing with the learned potential PET-MAD-S were at most 0.01 eV lower in DFT. Its lattice constants are r²SCAN+rVV10's. This ordered crystal is a model of the cubic phase, whose N atoms are disordered. So a structure in which the slab's atoms have moved far can count some of that gain as binding. The clean slab was relaxed in each semilocal method, also from one random shake, which found nothing lower by over 0.02 eV.", "method": {"rev-vdW-DF2": "Plane-wave PAW in the DFT code, with a cutoff of 510 eV (the middle of a smooth one), 3 × 3 k-points centred on Γ, Gaussian smearing of 0.15 eV extrapolated to zero, and a dipole correction. Sites and saddles were run without spin, unless a test of each found a lower magnetic state. Each site and saddle is converged to 0.03 eV/Å on DFT's own forces, and each saddle's DFT curvature along its path is negative or nearly zero, unless a doubt says otherwise. Forces had an SCF tolerance of 1e-6 eV an atom, which is looser than the default. Each energy had the default, and the program's search for lower electronic states. In a magnetic slab that search keeps the order of the slab's moments.", "r²SCAN+rVV10": "Converged in the same way in the same cell, with a cutoff of 510 eV. Its points began at rev-vdW-DF2's, and it had no search of its own for other sites or paths.", "RPBE": "Converged in the same way in the same cell, with a cutoff of 510 eV. Its points began at rev-vdW-DF2's, and it had no search of its own for other sites or paths.", "search": "The learned potential PET-MAD-S v1.6.0 and then PET-OMAD-S v1.0.0, corrected to this case's 18 rev-vdW-DF2 points, proposed the structures. From 9 unlike places it found 2 sites and traced 1 path between sites. Exchange with the surface's atoms isn't covered. Every energy here is DFT's, but which sites a saddle joins, and the stability of each point in other directions, rest on that corrected potential.", "left_out": "The energies have no zero-point or thermal part, and no spin–orbit coupling. The cell is neutral, and the surface has no defects but those named."}, "known_errors": ["Against 87 measured barriers on flat faces, mostly of metals, r²SCAN+rVV10's median error is 26% (0.08 eV), more often too high than too low, which misses our mark of 20%. Between cases that share an adatom or a substrate and differ by over 0.1 eV, it has the right order in 169 of 186 pairs, with a mean error of 47% of the mean difference. The measurements have errors too, and those of different laboratories sometimes differ severalfold. Only 9 of them aren't on metals (Ge(001), Si(001), TiO2(110), graphene), and there the median error is 31% (0.09 eV), or 26% in PBEsol.", "Against 26 measured adsorption energies of metal atoms, nearly all on metals, r²SCAN+rVV10's median error is 26% (0.53 eV; always guessing the measured median gives 15%), and it binds too strongly in 21. That misses our mark of 10%.", "A harder search from other starts, begun on another potential, was made for 19 random cases of this sort (4 slower ones, on the less symmetric faces above all, had not ended, and may do worse). It changed 1 of 18 barriers by over 0.03 eV (+0.12 eV), and 3 more had a value in only one of the searches. Rearranged structures are only met by chance, and it met one over 0.1 eV below the usual search's lowest in 4 of those cases. In one its lowest site was 0.1 eV (3%) lower.", "Thicker or wider slabs of this sort weren't tried with an adatom."], "meanings": "An adsorption energy is from the clean slab and the free atom, and is negative where the atom binds. A barrier for hopping is the highest saddle on the lowest route that was found from the adatom's lowest site to a copy of it, less that site's energy. A structure counts as rearranged, and not as a site, if an atom of the slab has left its place, or if the adatom lies over 2 Å below where it would touch the slab from above (by covalent radii).", "doubts": ["Some of these results are doubtful; see the notes after them."], "energies_eV": {"barrier for hopping, in the easiest direction": {"rev-vdW-DF2": 1.398, "r²SCAN+rVV10": 1.536, "RPBE": 1.382}, "adsorption energy": {"rev-vdW-DF2": -5.259, "r²SCAN+rVV10": -5.623, "RPBE": -4.608}}, "agreement_between_methods": ["The barrier for hopping spans 0.154 eV among these 3 methods, or 11% of their mean size.", "The adsorption energy spans 1.015 eV among these 3 methods, or 20% of their mean size.", "They agree on the sign of each energy that more than one of them gives."], "rates_per_second": {"about": "At 25, 100, 250 and 400 °C, for crossing one copy of that saddle from the site that its barrier counts from, by transition-state theory with no tunnelling or recrossing. Every method takes rev-vdW-DF2's prefactors, which treat the adatom alone, on a held slab, as a quantum harmonic oscillator. The prefactors haven't been checked against measurements, and an error of 0.1 eV in a barrier changes a rate 49-fold at 25 °C and 5.6-fold at 400 °C.", "hopping, in the easiest direction": {"prefactor": "4.5e12, 4.5e12, 4.5e12, 4.4e12 (from vibrations of 3.7, 4.8 and 5.0 THz at the site, and 3.6 and 5.6 THz across the saddle)", "rev-vdW-DF2": "1.1e-11, 5.9e-7, 1.5e-1, 1.5e2", "r²SCAN+rVV10": "4.9e-14, 8.1e-9, 7.1e-3, 1.4e1", "RPBE": "2.0e-11, 9.7e-7, 2.2e-1, 2.0e2", "fastest_over_slowest": "4.0e2, 1.2e2, 30, 14"}}, "routes_in_rev-vdW-DF2": {"barrier for hopping, in the easiest direction": "Routes of this height span the whole plane. On the corrected potential one of them has 2 moves, of 3.0 and 3.0 Å, and advances by (-3.0, 3.0) Å."}, "sites_and_saddles_in_rev-vdW-DF2": {"lowest site": {"nearest_neighbours_A": "2 W at 2.64, 2 W at 2.70", "height_over_the_clean_slab's_outermost_atom_A": 1.39, "most_displaced_atom_of_the_slab": "N, by 0.08 Å", "adatom's_Bader_charge_e": -0.35, "adatom's_Hirshfeld_moment_muB": 0.0, "change_in_the_work_function_eV": 0.19, "atoms_around_the_adatom_A": "Ge 0.00 0.00 0.00; W -1.47 1.47 -1.62; W 1.47 -1.47 -1.62; W -1.48 -1.48 -1.71; W 1.48 1.48 -1.71; N 0.00 -3.08 -1.45; N -3.08 0.00 -1.45; N 3.09 0.00 -1.45; N 0.00 3.09 -1.45; W 0.00 0.00 -3.44"}, "saddle of the hop": {"energy_over_the_lowest_site_eV": 1.398, "nearest_neighbours_A": "1 N at 2.23, 1 W at 2.60, 1 W at 2.62", "height_over_the_clean_slab's_outermost_atom_A": 1.75, "most_displaced_atom_of_the_slab": "N, by 0.19 Å", "adatom's_Bader_charge_e": 0.02, "adatom's_Hirshfeld_moment_muB": 0.0, "change_in_the_work_function_eV": 0.03, "adatom's_rough_share_of_the_motion_along_the_path": 0.94, "atoms_around_the_adatom_A": "Ge 0.00 0.00 0.00; N 0.05 -1.14 -1.92; W -1.49 0.47 -2.08; W 1.64 0.55 -1.96; W -1.55 -2.66 -2.00; W 1.54 -2.60 -2.10; N -3.01 1.98 -1.76; N 3.11 2.01 -1.70; W 0.02 -1.05 -4.02"}, "other site 1": {"energy_over_the_lowest_site_eV": 1.222, "nearest_neighbours_A": "1 N at 2.03, 2 W at 2.87, 2 W at 2.89", "height_over_the_clean_slab's_outermost_atom_A": 1.6, "most_displaced_atom_of_the_slab": "N, by 0.43 Å", "adatom's_Bader_charge_e": 0.0, "adatom's_Hirshfeld_moment_muB": 0.0, "change_in_the_work_function_eV": -0.01, "atoms_around_the_adatom_A": "Ge 0.00 0.00 0.00; N 0.00 0.00 -2.03; W 1.58 1.58 -1.81; W -1.58 -1.58 -1.81; W -1.51 1.51 -1.95; W 1.51 -1.51 -1.95; W 0.00 0.00 -4.05"}}, "clean_surface": {"work_function_eV": {"rev-vdW-DF2": 4.22, "r²SCAN+rVV10": 3.87, "RPBE": 3.7}, "top_layer's_d_band_centre_from_the_Fermi_level_eV": {"rev-vdW-DF2": {"W": -0.22}}, "largest_Hirshfeld_moment_of_an_atom_muB": {"rev-vdW-DF2": 0.0, "r²SCAN+rVV10": 0.42, "RPBE": 0.0}}, "free_atom": {"moment_muB": {"rev-vdW-DF2": 2.0, "r²SCAN+rVV10": 2.0, "RPBE": 2.0}}, "notes_on_the_results": {"doubts": ["The clean slab is magnetic in r²SCAN+rVV10 (up to 0.42 μB on an atom), but not in rev-vdW-DF2 and RPBE. That magnetism may be an error of the functional, which its values then carry."]}, "run_times": ["r²SCAN+rVV10 relaxation of a clean slab (96 atoms): 4,241 s on 16 vCPUs (AMD EPYC).", "rev-vdW-DF2 relaxation of a clean slab, 2 runs (96 atoms): 83 to 609 s each on 16 vCPUs (AMD EPYC).", "search for sites and paths on the learned potential PET-MAD-S v1.6.0 (97 atoms): 447 s on 8 vCPUs (AMD EPYC).", "rev-vdW-DF2 single points that steer the search in the DFT code, 3 runs (97 atoms): 208 to 306 s each on 16 vCPUs (AMD EPYC, Intel Xeon).", "search for sites and paths on the learned potential PET-OMAD-S v1.0.0, corrected to the DFT points so far, 3 runs (97 atoms): 96 to 284 s each on 8 vCPUs (AMD EPYC, Intel Xeon).", "rev-vdW-DF2 points that settle a minimum, and its search for lower states, in the DFT code, 2 runs (97 atoms): 867 to 1,673 s each on 16 vCPUs (Intel Xeon).", "rev-vdW-DF2 points that settle a saddle, and its search for lower states, in the DFT code (97 atoms): 569 s on 16 vCPUs (AMD EPYC).", "rev-vdW-DF2 single point of a clean slab, with the search for lower states, in the DFT code (96 atoms): 494 s on 16 vCPUs (AMD EPYC).", "rev-vdW-DF2 states of a free atom in the DFT code (1 atoms): 90 s on 8 vCPUs (AMD EPYC).", "rev-vdW-DF2 single points for the adatom's vibrations in the DFT code, 2 runs (97 atoms): 301 to 350 s each on 16 vCPUs (AMD EPYC).", "r²SCAN+rVV10 single point of a clean slab, with the search for lower states, in the DFT code (96 atoms): 2,862 s on 16 vCPUs (AMD EPYC).", "r²SCAN+rVV10 states of a free atom in the DFT code (1 atoms): 141 s on 8 vCPUs (AMD EPYC).", "r²SCAN+rVV10 points that settle a minimum, and its search for lower states, in the DFT code (97 atoms): 1,931 s on 32 vCPUs (Intel Xeon).", "r²SCAN+rVV10 points that settle a saddle, and its search for lower states, in the DFT code (97 atoms): 3,012 s on 32 vCPUs (AMD EPYC).", "RPBE relaxation of a clean slab, 2 runs (96 atoms): 103 to 472 s each on 16 vCPUs (AMD EPYC).", "RPBE single point of a clean slab, with the search for lower states, in the DFT code (96 atoms): 574 s on 16 vCPUs (AMD EPYC).", "RPBE states of a free atom in the DFT code (1 atoms): 87 s on 8 vCPUs (AMD EPYC 9755).", "RPBE points that settle a minimum, and its search for lower states, in the DFT code (97 atoms): 732 s on 16 vCPUs (AMD EPYC).", "RPBE points that settle a saddle, and its search for lower states, in the DFT code (97 atoms): 709 s on 16 vCPUs (AMD EPYC)."]}